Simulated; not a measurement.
{"formula": "Ba2Y(CO3)2F3", "space_group": "Pbcn", "property": "point defect", "of": {"defect": "La on Ba's site"}, "method": {"name": "HSE06 supercell at one k-point, with the atoms held where r²SCAN left them after a search in PBEsol, and corrected for its size", "program": "VASP 6.6.1, with our DFT code for the band gap and the permittivities, and pydefect 0.10.1 for the correction", "known_error": "Twenty donors' levels were 0.13 eV from measured ones on average, but the eight deeper than 0.1 eV were 0.3 off and the worst 1.2."}, "notes": ["Charges from +1 to −3 were calculated, in a supercell of 112 atoms whose images lie 11.7 Å apart. There, at one mean-value k-point, away from Γ, VASP relaxed 19 defect structures with PBEsol, and then, with r²SCAN, the best at each charge that the defect held. A relaxation stops, often at its first step in the second functional, once it is predicted to gain under 4 meV more in the first or 8 meV in the second, and that gain is counted. One that runs out of steps may have up to 50 meV left. The size correction (after Kumagai and Oba) uses a static permittivity of 7.8 to 9.8 by axis.", "VASP then ran HSE06 on five of the defect's structures and on the perfect cell, with the atoms held. Those are the states that were stable in r²SCAN or might become so, with any other spin that lay lowest in PBEsol but that neither of the two could hold, and the hybrid hasn't tested any other charge. The valence-band top is the perfect cell's highest level, moved by r²SCAN's step from its k-point to the true top, and the gap of 7.4 eV is HSE06's by our DFT code.", "Where La has a partly filled d or f shell, its levels are less sure, since its structures and spins come from semilocal functionals, and a hybrid too can misplace such a shell.", "This La has its usual valence at a charge of +1, so at −1 and −3 the last electrons may be trapped on the host's atoms beside it. Only the nearest neighbours are listed, so longer bonds may be left out.", "The remaining notes are on the crystal's structure and ground state.", "The gap in r²SCAN is typically 20 to 30% too narrow, by our tests."], "caution": "Some of these results are doubtful; see the notes after them.", "structure": {"cell": {"a": 9.467, "b": 6.96, "c": 11.805}, "sites": [["Ba", "8d", 0.1203, 0.2382, 0.0711], ["Y", "4c", 0, 0.7726, 0.25], ["C", "8d", 0.1943, 0.4795, 0.3204], ["O", "8d", 0.0894, 0.4797, 0.8862], ["O", "8d", 0.1876, 0.4562, 0.7176], ["O", "8d", 0.202, 0.1197, 0.8552], ["F", "4c", 0, 0.1003, 0.25], ["F", "8d", 0.0941, 0.1504, 0.578]], "relaxed_in": "r²SCAN", "starting_structure": "a measured one from the Crystallography Open Database"}, "values": {"host_band_gap_eV": 7.36, "stable_charges": [1, -1, -3], "transition_levels": [{"charges": "+1/-1", "above_valence_band_eV": 5.68, "below_conduction_band_eV": 1.69}, {"charges": "-1/-3", "above_valence_band_eV": 6.38, "below_conduction_band_eV": 0.98}]}, "ground_state": {"method": "r²SCAN", "program": "our DFT code", "energy_above_hull_meV_per_atom": 0, "magnetic_order": "none"}, "notes_on_the_results": {"notes": ["As the Fermi level rises through the gap, the defect's charge goes from +1 to −1, then −3. (+1/−1) lies 5.68 eV above the valence-band top and 1.69 eV below the conduction-band bottom. It takes more than one electron at once (negative U), and there the charge 0 lies 0.30 eV higher. (−1/−3) lies 6.38 eV above the valence-band top and 0.98 eV below the conduction-band bottom. It takes more than one electron at once (negative U), and there the charge −2 lies 0.30 eV higher.", "Counting from the valence-band top, the study from r²SCAN's energies, in the same gap, has (+1/−1) at 5.56 eV; (−1/−3) at 6.30 eV.", "At a charge of +1, it has 4 F at 2.36 to 2.62 Å and 5 O at 2.55 to 2.69 Å, where Ba had 4 F at 2.58 to 2.81 Å and 5 O at 2.77 to 2.85 Å. At a charge of −1, it has 2 F at 2.37 to 2.59 Å, 4 O at 2.39 to 2.80 Å and 1 C at 2.53 Å, where Ba had 4 F at 2.58 to 2.81 Å and 5 O at 2.77 to 2.85 Å (of which 1 O is now 3.14 Å away and 2 F are now 2.93 to 3.06 Å away), and lies 0.5 Å off the site. At a charge of −3, it has 4 O at 2.36 to 2.98 Å, 2 F at 2.36 to 2.91 Å and 2 C at 2.57 to 2.64 Å, where Ba had 4 F at 2.58 to 2.81 Å and 5 O at 2.77 to 2.85 Å (of which 1 O is now 3.57 Å away and 2 F are now 3.12 to 3.31 Å away), and lies 0.8 Å off the site.", "In the study in r²SCAN, the last electron at a charge of −3 is bound hardly more deeply, if at all, than one that traps itself in the perfect crystal, which gains 1.87 eV with its self-interaction avoided. So it may belong or pass to the host, and that charge may not be stable. HSE06 often makes so wide a gap too narrow, by a few tenths of an eV or, in the widest, by over 2 eV, so levels may lie further from one edge or both than is given, and one just inside the true gap may be missed."]}, "run_times": {"this_property": ["Our DFT code, r²SCAN single point (56 atoms, 12 k-points): 17 s on 4 vCPUs (AMD EPYC 9R45).", "Our DFT code, HSE06 single point with band energies (56 atoms, 8 k-points, bands at 5 k-points): 6.5 min on 32 vCPUs (AMD EPYC).", "Our DFT code, r²SCAN single point with band energies (56 atoms, 45 k-points, bands at 4 k-points): 25 s on 16 vCPUs (AMD EPYC).", "Our DFT code, r²SCAN DFPT Γ-point phonons, permittivity and Born charges with their ground state (56 atoms, 12 k-points, further k-points of its own for the field's response): 4.3 min on 16 vCPUs (AMD EPYC).", "pydefect, finite-size charge corrections, 24 runs: 2 to 5 s each on 4 vCPUs, summing to 71 s.", "Its runs, timed or not, include those on the perfect crystal, and the semilocal search for the defect's structures."]}}